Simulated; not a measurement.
{"film": "amorphous Ga–Zn oxide (Ga:Zn = 2:1)", "defect": "one added H", "series": "Added H atoms in amorphous Ga–Zn oxide (Ga:Zn = 2:1), from site to site", "method": "Plane-wave PAW DFT in our DFT code, at the one k-point (¼, ¼, ¼) and at the film's own fixed lattice. r²SCAN found the structures, with the middle of a smooth cutoff at 330 eV in the searches and then at 540 eV. HSE06, DD-PBE0 and HISS are single points at those structures, at 510 eV. DD-PBE0 has 1/ε∞ = 0.313 of exact exchange, by the film's calculated ε∞, and HISS is a double range-separated hybrid. An even number of electrons was relaxed without spin, and then tested for a lower magnetic state in r²SCAN, but in the hybrids only at saddles with a narrow gap. \"HSE06, relaxed\" is no single point, but has each structure converged again in HSE06. At each charge DFT relaxed starting structures about the site, and for a full shell that stayed there a learned potential proposed more. The lowest form at the site was taken, which needn't be the lowest in the cell. Where hops were searched, it then settled, step by step, into any lower minimum that it reaches with its electrons kept, either over less than 0.2 eV or, if that minimum is no hop away, by a way no higher than its lowest hop. Values are for the settled form unless they say otherwise. H was searched throughout one sphere, of radius 3.5 Å about an O, so its forms lie at different places. At +1 it's a hydroxyl. At −1 it was searched as H⁻ on metal, and separately as a hydroxyl beside two electrons that metals trap within 4.2 Å of the H, and a level takes the lower of those in each method unless it says otherwise. That second search mostly began by drawing two metals together as the O between them made way. It had no learned potential, hops or settling, so how fast its form arises is unknown, and charge 0 wasn't started from it. A hop moves an O or H by over 1.5 Å to another site, or changes what an H is bonded to. It keeps any trapped electrons at every minimum and saddle on its way, and in r²SCAN has a barrier back of at least 0.15 eV. Its barrier is r²SCAN's highest saddle over the start, with no zero-point energy or correction for images. Where it has several, those within 0.1 eV of that one were tested too, and some lower ones, as where its prefactor is large. Its rate adds the waiting time over any of them that lengthens the wait by a quarter or more in some method. An untested one may still be the slowest. A rate is along that one way, and counts no time in any minimum but the start. A hop's end may fall further. A single hop may be undone, so these aren't the activation energies of diffusion. Climbing-image nudged elastic bands (NEBs) ran towards the likeliest neighbouring minima. A saddle was sought at each hump, and any that converged was relaxed down both sides, until saddles, or NEBs with no hump, joined the two ends, or a few rounds had run. The lowest hops found are given, with each sort of end in turn. Rates are from harmonic transition-state theory with quantum modes and no thermal expansion, times Skodje and Truhlar's tunnelling factor for a parabolic barrier. A prefactor is one saddle's rate divided by exp(−barrier/kT), so it includes the zero-point energy, which the barrier leaves out. Every method's rate has r²SCAN's prefactor, in which any other mode within 15 cm⁻¹ of zero counts as 15. The modes are the whole cell's, at the lower cutoff. Structures and charges are r²SCAN's. In, Ga and Zn count as bonded to O within 2.65, 2.35 and 2.5 Å, and to H within 2.45, 2.2 and 2.25. A bond to O is broken or made if it passes that by 0.15 Å on both sides. Coordinates are in Å from the O, the vacant site, the H or the middle of two H.", "film's_making": "The film is modelled by 8 cubic, periodic and stoichiometric cells of 168 atoms, with no surface and no hydrogen of their own. A learned potential cooled each from a melt, at 10 K/ps from 1,900 to 700 K, at no pressure. r²SCAN relaxed the cells to zero pressure, though a cube keeps a shear stress of about 1 GPa, and aged them: it put a vacancy (neutral, and +2) or a proton at each O, or a hydride beside each metal atom, relaxed, undid that and relaxed again, and kept any form that was over 0.04 eV lower with no O–O or metal–metal bond. A wider search can still find lower ones. A sputtered or ALD film isn't made so, and its structure may differ.", "known_errors": "At 34 sites r²SCAN's search was repeated with twice the effort and another seed. Of their 50 lowest barriers, 37 stayed within 0.05 eV. The rest moved by a median of 24%, and three several-fold, mostly as the defect began in another form. At the full cutoff and with opposite finite differences, 12 hops' r²SCAN prefactors moved by 0.08 of a decade (root mean square; 20%), but the harmonic approximation itself wasn't tested. Converged again in cells eight times as large, in r²SCAN at the lower cutoff, 61 barriers moved by 0.10 eV (root mean square; 12% of their mean), and most where the defect rearranges the film widely. Nine more had saddles whose filled level lay over r²SCAN's conduction edge or within 0.3 eV of it, and at least four of those ionised. Even with their electrons kept at the defect, the nine fell by 25% on average (17% in HSE06 at those structures), and two by over 75%. At the same structures, 31 r²SCAN barriers differed in VASP by 0.05 eV (root mean square; 6%). Against the RPA at the same structures, 36 barriers of defects with H were on average 12% lower in r²SCAN, and 7 to 8% in HSE06 and DD-PBE0, while HISS's scattered by 12%. For 24 of bare vacancies, the root mean square difference was 5% in HSE06 and DD-PBE0, 10% in r²SCAN and 14% in HISS. ", "lab_check": "We found no measurement of single hops in a film, or of H⁻'s, so only H⁺'s long-range diffusion was tested. For H⁺ in crystalline In₂O₃, HSE06's diffusivity at 450 °C was 6 times the measured one, within our bar of 30 times, but its activation energy was 44% (0.21 eV) too high, which misses our bar of 25%. In amorphous InGaZnO₄, HSE06's diffusivity (a geometric mean of eight cells) was off from four measured ones by a factor of 12 (from the logarithms' root mean square), within the bar of 30, being about 12 times too low at 100 °C and 19 times too high at 400. Its activation energy was 54% (0.44 eV) over the slope through those four, which misses the bar of 25%, and the other methods' were 46 to 68% over. The search was widened after the first comparison, in which HSE06 had a factor of 14 and 61%. The four are from one study, by way of a later paper's figure, of films rich in H whose ratio we took to be 1:1:1, and don't lie on one line: deuterium's slope up to 200 °C is 0.89 eV, and H's from 300 °C is 1.29. In crystalline ZnO, where we set no bar as measured slopes disagree, HSE06's diffusivity at 300 °C was about 85 times two measured ones, which traps may lower. Models of films' anneals and transistors' drift that were built on like calculations have missed their tests against measurements.", "cell": {"atoms": "Ga48 Zn24 O96", "side_Å": 12.79, "film's_density_g/cm³": 5.08}, "site": "cell 5, site 133, an O that was chosen at random, apart from its cell's others", "charges": [{"charge": "+1", "start": {"hydrogen_is": "a hydroxyl", "hydrogen": [{"nearest_O_Å": 0.972, "next_O_Å": 2.15, "between_those_O_Å": 2.68, "nearest_O's_metals": "Ga at 1.91 Å (5 O), Zn at 2.14 Å (5 O), Zn at 2.30 Å (5 O)", "Bader_charge_e": 0.6}]}, "search": "35 relaxations at neighbouring places, 48 NEBs and 52 saddles, after pooling with another search in this cell", "hops": [{"hop": "the proton moves to another O", "saddles_on_the_way": 7, "at_the_highest": "a rearrangement on the way", "H_moves_Å": [1.97], "film's_change": {"furthest_move": "O by 1.41 Å", "move_over_0.5_Å": "11 O, 3 Zn and 1 Ga", "bonds_broken": "4 Ga–O and 10 Zn–O", "bonds_made": "3 Ga–O and 6 Zn–O"}, "saddle": {"its_unstable_mode_moves_most": "Zn", "hydrogen": [{"nearest_O_Å": 0.983, "next_O_Å": 1.91, "between_those_O_Å": 2.63, "nearest_O's_metals": "Ga at 1.99 Å (4 O), Zn at 2.03 Å (5 O), Ga at 2.27 Å (5 O)", "Bader_charge_e": 0.62}], "atoms_within_3.5_Å_of_the_moving_H_xyz": "H 0.00 0.00 0.00; O 0.13 0.33 -0.92; O -0.78 0.92 1.48; Zn -1.19 1.84 -0.64; Ga 1.83 1.36 -0.87; O -0.18 -2.43 -0.57; Ga -0.78 -1.45 -1.99; O 2.15 1.23 0.93; Ga 0.77 1.44 2.23; O -2.69 -1.09 1.26; O -2.60 -0.93 -1.75; Ga -2.12 0.15 2.50; Zn -1.79 -2.69 0.67; O -3.12 1.38 -0.49", "imaginary_wavenumber_cm⁻¹": 71}, "end": {"hydrogen_is": "a hydroxyl", "hydrogen": [{"nearest_O_Å": 0.991, "next_O_Å": 1.77, "between_those_O_Å": 2.7, "nearest_O's_metals": "Ga at 1.85 Å (4 O), Ga at 1.92 Å (4 O)", "Bader_charge_e": 0.63}]}, "end_over_the_start_eV": {"r²SCAN": 0.48, "HSE06": 0.5, "DD-PBE0": 0.49, "HISS": 0.41, "HSE06, relaxed": 0.51}, "barrier_eV": {"r²SCAN": 0.69, "HSE06": 0.71, "DD-PBE0": 0.71, "HISS": 0.64, "HSE06, relaxed": 0.73}, "barrier's_range_across_methods": {"eV": 0.09, "percent_of_their_mean": 13}, "zero-point_change_eV": -0.02, "other_saddles_that_slow_it": [{"over_r²SCAN's_highest_eV": {"r²SCAN": -0.01, "HSE06": 0.0, "DD-PBE0": 0.03, "HISS": 0.06}, "imaginary_wavenumber_cm⁻¹": 674, "zero-point_change_eV": -0.13, "prefactor_THz": {"100 °C": 220.0, "250 °C": 82.0, "400 °C": 48.0}}], "rates": {"100 °C": {"prefactor_THz": 6.7, "log10_of_the_rate_per_second": {"r²SCAN": 3.5, "HSE06": 3.2, "DD-PBE0": 3.2, "HISS": 4.2, "HSE06, relaxed": 3.0}, "range_in_decades": 1.2, "H's_rate_over_D's": 1.1}, "250 °C": {"prefactor_THz": 6.3, "log10_of_the_rate_per_second": {"r²SCAN": 6.1, "HSE06": 5.9, "DD-PBE0": 5.9, "HISS": 6.6, "HSE06, relaxed": 5.7}, "range_in_decades": 0.8, "H's_rate_over_D's": 1.2}, "400 °C": {"prefactor_THz": 6.0, "log10_of_the_rate_per_second": {"r²SCAN": 7.6, "HSE06": 7.4, "DD-PBE0": 7.4, "HISS": 7.9, "HSE06, relaxed": 7.3}, "range_in_decades": 0.6, "H's_rate_over_D's": 1.2}}, "notes": ["Its rates, and H's over D's (in r²SCAN), count the other saddle given too, while the barrier and the prefactor beside them are those of r²SCAN's highest alone. A height over it is from single points at both saddles, as the search left them, with spin tested only at a narrow gap. Relaxed HSE06 takes HSE06's."]}, {"hop": "the proton moves to another O", "saddles_on_the_way": 4, "H_moves_Å": [1.55], "film's_change": {"furthest_move": "O by 1.43 Å", "move_over_0.5_Å": "10 O, 3 Zn and 1 Ga", "bonds_broken": "4 Ga–O and 8 Zn–O", "bonds_made": "3 Ga–O and 4 Zn–O"}, "saddle": {"its_unstable_mode_moves_most": "H", "hydrogen": [{"nearest_O_Å": 1.237, "next_O_Å": 1.24, "between_those_O_Å": 2.44, "nearest_O's_metals": "Ga at 1.89 Å (4 O), Ga at 1.93 Å (4 O)", "Bader_charge_e": 0.61}], "atoms_within_3.5_Å_of_the_moving_H_xyz": "H 0.00 0.00 0.00; O 0.02 -0.10 1.23; O -0.16 -0.30 -1.19; Zn -2.10 -0.73 -0.12; Zn 1.49 -1.48 -1.14; Ga 0.17 -2.01 1.51; O -1.27 -2.38 0.43; Ga 1.35 0.67 2.33; Ga -0.78 0.82 -2.62; O 1.81 -2.12 0.73; O -2.83 0.93 0.48; O -0.02 2.50 -1.93; O -0.97 3.03 0.82", "imaginary_wavenumber_cm⁻¹": 1026}, "end": {"hydrogen_is": "a hydroxyl", "hydrogen": [{"nearest_O_Å": 0.992, "next_O_Å": 1.82, "between_those_O_Å": 2.73, "nearest_O's_metals": "Ga at 1.92 Å (4 O), Ga at 1.98 Å (4 O)", "Bader_charge_e": 0.62}]}, "end_over_the_start_eV": {"r²SCAN": 0.58, "HSE06": 0.58, "DD-PBE0": 0.54, "HISS": 0.42, "HSE06, relaxed": 0.6}, "barrier_eV": {"r²SCAN": 0.79, "HSE06": 0.82, "DD-PBE0": 0.8, "HISS": 0.72, "HSE06, relaxed": 0.83}, "barrier's_range_across_methods": {"eV": 0.12, "percent_of_their_mean": 15}, "zero-point_change_eV": -0.09, "rates": {"100 °C": {"prefactor_THz": 44.0, "log10_of_the_rate_per_second": {"r²SCAN": 2.9, "HSE06": 2.6, "DD-PBE0": 2.8, "HISS": 4.0, "HSE06, relaxed": 2.4}, "range_in_decades": 1.6, "H's_rate_over_D's": 5.3}, "250 °C": {"prefactor_THz": 13.0, "log10_of_the_rate_per_second": {"r²SCAN": 5.5, "HSE06": 5.3, "DD-PBE0": 5.4, "HISS": 6.2, "HSE06, relaxed": 5.1}, "range_in_decades": 1.1, "H's_rate_over_D's": 3.3}, "400 °C": {"prefactor_THz": 7.0, "log10_of_the_rate_per_second": {"r²SCAN": 6.9, "HSE06": 6.7, "DD-PBE0": 6.8, "HISS": 7.5, "HSE06, relaxed": 6.6}, "range_in_decades": 0.9, "H's_rate_over_D's": 2.5}}}, {"hop": "the proton moves to another O", "saddles_on_the_way": 5, "H_moves_Å": [3.27], "film's_change": {"furthest_move": "O by 1.48 Å", "move_over_0.5_Å": "9 O, 2 Zn and 1 Ga", "bonds_broken": "5 Ga–O and 8 Zn–O", "bonds_made": "3 Ga–O and 6 Zn–O"}, "saddle": {"its_unstable_mode_moves_most": "H", "hydrogen": [{"nearest_O_Å": 1.204, "next_O_Å": 1.27, "between_those_O_Å": 2.42, "nearest_O's_metals": "Ga at 1.91 Å (5 O), Zn at 2.08 Å (4 O), Zn at 2.20 Å (4 O)", "Bader_charge_e": 0.59}], "atoms_within_3.5_Å_of_the_moving_H_xyz": "H 0.00 0.00 0.00; O 0.71 0.44 0.87; O -0.70 0.05 -1.06; Ga 0.27 1.97 -0.18; Ga -0.41 -1.71 -1.47; O 1.36 -1.69 -1.08; Zn -0.86 0.21 2.39; O -1.61 2.15 -0.10; O -1.26 -2.47 -0.04; Zn 2.46 -0.53 1.42; Ga -2.41 1.03 -1.44; O 0.00 -1.45 2.76; O 0.86 2.47 -1.85; Zn 2.37 -0.36 -2.12; Ga -0.51 -2.77 1.58; Zn -2.95 -1.62 0.47", "imaginary_wavenumber_cm⁻¹": 1049}, "end": {"hydrogen_is": "a hydroxyl", "hydrogen": [{"nearest_O_Å": 0.972, "next_O_Å": 2.05, "between_those_O_Å": 2.84, "nearest_O's_metals": "Ga at 1.88 Å (4 O), Ga at 2.02 Å (5 O)", "Bader_charge_e": 0.57}]}, "end_over_the_start_eV": {"r²SCAN": 0.7, "HSE06": 0.69, "DD-PBE0": 0.64, "HISS": 0.5, "HSE06, relaxed": 0.69}, "barrier_eV": {"r²SCAN": 1.09, "HSE06": 1.08, "DD-PBE0": 1.06, "HISS": 0.96, "HSE06, relaxed": 1.1}, "barrier's_range_across_methods": {"eV": 0.13, "percent_of_their_mean": 13}, "zero-point_change_eV": -0.1, "rates": {"100 °C": {"prefactor_THz": 350.0, "log10_of_the_rate_per_second": {"r²SCAN": -0.2, "HSE06": -0.1, "DD-PBE0": 0.3, "HISS": 1.6, "HSE06, relaxed": -0.3}, "range_in_decades": 1.8, "H's_rate_over_D's": 5.4}, "250 °C": {"prefactor_THz": 110.0, "log10_of_the_rate_per_second": {"r²SCAN": 3.5, "HSE06": 3.6, "DD-PBE0": 3.8, "HISS": 4.8, "HSE06, relaxed": 3.5}, "range_in_decades": 1.3, "H's_rate_over_D's": 3.2}, "400 °C": {"prefactor_THz": 58.0, "log10_of_the_rate_per_second": {"r²SCAN": 5.6, "HSE06": 5.7, "DD-PBE0": 5.8, "HISS": 6.6, "HSE06, relaxed": 5.5}, "range_in_decades": 1.0, "H's_rate_over_D's": 2.5}}}], "notes": ["The search ended while the defect was still finding lower forms, so few of this one's hops were tried."]}, {"charge": "−1", "start": {"hydrogen_is": "H on metal", "hydrogen": [{"nearest_O_Å": 2.728, "its_metals": "Ga at 1.57 Å (3 O)", "Bader_charge_e": -0.42}]}, "search": "42 relaxations at neighbouring places, 22 NEBs and 31 saddles", "ionising": "It can give electrons to the conduction band, as it becomes a hydroxyl. In r²SCAN the lowest such way found has its top 2.47 eV over the start. That is only an upper bound, and has no rate, since the band lies well over its true edge at this k-point.", "hops": [{"hop": "H moves among the metals", "saddles_on_the_way": 1, "H_moves_Å": [2.62], "film's_change": {"furthest_move": "O by 1.48 Å", "move_over_0.5_Å": "3 O and 2 Zn", "bonds_broken": "1 Ga–O and 5 Zn–O", "bonds_made": "1 Ga–O and 3 Zn–O"}, "saddle": {"its_unstable_mode_moves_most": "H", "hydrogen": [{"nearest_O_Å": 2.362, "its_metals": "Zn at 1.63 Å (3 O), Zn at 2.15 Å (3 O)", "Bader_charge_e": -0.42}], "atoms_within_3.5_Å_of_the_moving_H_xyz": "H 0.00 0.00 0.00; Zn 1.27 -0.74 -0.70; Zn -1.98 -0.81 0.19; O -0.33 -0.55 2.27; O 0.38 -0.53 -2.43; O -1.10 -2.47 0.31; Ga 0.12 -2.26 1.68; Ga -0.82 0.77 -2.70; O 1.78 -2.15 0.95; Ga 1.37 0.26 2.60; O -0.10 2.35 -1.91; O -2.91 0.76 0.67; O -1.01 2.82 0.91; O 2.85 0.63 1.61; O 3.18 -0.58 -1.23", "imaginary_wavenumber_cm⁻¹": 114}, "end": {"hydrogen_is": "H on metal", "hydrogen": [{"nearest_O_Å": 2.437, "its_metals": "Zn at 1.63 Å (3 O), Ga at 1.70 Å (5 O)", "Bader_charge_e": -0.45}]}, "end_over_the_start_eV": {"r²SCAN": 0.3, "HSE06": 0.31, "DD-PBE0": 0.28, "HISS": 0.19, "HSE06, relaxed": 0.31}, "barrier_eV": {"r²SCAN": 0.91, "HSE06": 0.88, "DD-PBE0": 0.82, "HISS": 0.68, "HSE06, relaxed": 0.88}, "barrier's_range_across_methods": {"eV": 0.23, "percent_of_their_mean": 28}, "zero-point_change_eV": 0.03, "rates": {"100 °C": {"prefactor_THz": 4.1, "log10_of_the_rate_per_second": {"r²SCAN": 0.3, "HSE06": 0.7, "DD-PBE0": 1.5, "HISS": 3.4, "HSE06, relaxed": 0.7}, "range_in_decades": 3.1, "H's_rate_over_D's": 1.3}, "250 °C": {"prefactor_THz": 4.7, "log10_of_the_rate_per_second": {"r²SCAN": 3.9, "HSE06": 4.2, "DD-PBE0": 4.7, "HISS": 6.1, "HSE06, relaxed": 4.2}, "range_in_decades": 2.2, "H's_rate_over_D's": 1.2}, "400 °C": {"prefactor_THz": 5.0, "log10_of_the_rate_per_second": {"r²SCAN": 5.9, "HSE06": 6.1, "DD-PBE0": 6.5, "HISS": 7.6, "HSE06, relaxed": 6.1}, "range_in_decades": 1.7, "H's_rate_over_D's": 1.2}}}, {"hop": "from H on metal to a hydroxyl", "saddles_on_the_way": 2, "H_moves_Å": [1.12], "film's_change": {"furthest_move": "O by 1.50 Å", "move_over_0.5_Å": "4 O and 3 Zn", "bonds_broken": "1 Ga–O and 4 Zn–O", "bonds_made": "3 Zn–O"}, "saddle": {"its_unstable_mode_moves_most": "H", "hydrogen": [{"nearest_O_Å": 1.368, "next_O_Å": 2.63, "between_those_O_Å": 2.78, "nearest_O's_metals": "Ga at 1.88 Å (4 O), Zn at 1.99 Å (5 O), Zn at 2.10 Å (5 O)", "its_metals": "Ga at 1.75 Å (3 O), Zn at 2.06 Å (3 O)", "Bader_charge_e": 0.0}], "atoms_within_3.5_Å_of_the_moving_H_xyz": "H 0.00 0.00 0.00; O -1.07 -0.70 0.49; Ga 1.41 0.49 0.91; Zn 1.11 -0.52 -1.65; Ga -0.21 -2.35 0.23; O 0.97 -0.60 2.37; Zn -2.13 -0.85 -1.32; Zn -1.06 -0.24 2.42; O 1.50 -2.15 -0.39; O -0.58 -0.42 -2.58; O 1.04 2.26 1.58; O -1.13 2.82 -0.42; Ga -2.47 1.93 0.50; O -1.48 -2.73 -1.01; O -1.93 1.51 2.18; O -3.09 0.84 -0.84; O 3.20 0.78 0.59; Ga 0.51 3.30 0.15", "imaginary_wavenumber_cm⁻¹": 1205}, "end": {"hydrogen_is": "a hydroxyl", "hydrogen": [{"nearest_O_Å": 0.988, "next_O_Å": 2.68, "between_those_O_Å": 2.78, "nearest_O's_metals": "Ga at 1.94 Å (4 O), Zn at 2.06 Å (5 O), Zn at 2.22 Å (5 O)", "Bader_charge_e": 0.51}], "trapped_electrons": {"of_the_highest_filled_level": "Ga with 3 O has 20% (and gains 0.72 e), Zn with 3 O has 18% (and gains 0.43 e)", "closest_of_those_metals": "Ga–Zn at 2.55 Å, against 3.99 in the perfect film"}}, "end_over_the_start_eV": {"r²SCAN": 1.34, "HSE06": 1.26, "DD-PBE0": 1.29, "HISS": 1.33, "HSE06, relaxed": 1.26}, "barrier_eV": {"r²SCAN": 1.82, "HSE06": 1.81, "DD-PBE0": 1.85, "HISS": 1.88, "HSE06, relaxed": 1.81}, "barrier's_range_across_methods": {"eV": 0.07, "percent_of_their_mean": 4}, "zero-point_change_eV": -0.02, "rates": {"100 °C": {"prefactor_THz": 44.0, "log10_of_the_rate_per_second": {"r²SCAN": -10.9, "HSE06": -10.9, "DD-PBE0": -11.4, "HISS": -11.8, "HSE06, relaxed": -10.8}, "range_in_decades": 1.0, "H's_rate_over_D's": 3.3}, "250 °C": {"prefactor_THz": 21.0, "log10_of_the_rate_per_second": {"r²SCAN": -4.2, "HSE06": -4.2, "DD-PBE0": -4.5, "HISS": -4.8, "HSE06, relaxed": -4.1}, "range_in_decades": 0.7, "H's_rate_over_D's": 2.1}, "400 °C": {"prefactor_THz": 16.0, "log10_of_the_rate_per_second": {"r²SCAN": -0.4, "HSE06": -0.4, "DD-PBE0": -0.7, "HISS": -0.9, "HSE06, relaxed": -0.4}, "range_in_decades": 0.5, "H's_rate_over_D's": 1.8}}}]}], "note_on_the_runs": "A run of rough relaxations has up to four, with the time of all and the steps of the longest.", "run_times": ["rough r²SCAN relaxations of a search, in our DFT code, 22 runs (169 atoms): 153 to 1,473 s each on 4 vCPUs (AMD EPYC, Intel Xeon).", "rough r²SCAN bands, with their saddles and descents, in our DFT code, 46 runs (169 atoms): 234 to 6,317 s each on 4 vCPUs (AMD EPYC, Intel Xeon).", "rough r²SCAN bands, with their saddles and descents, in our DFT code, 24 runs (169 atoms): 125 to 2,367 s each on 8 vCPUs (AMD EPYC, AMD EPYC 9755, Intel Xeon).", "a rough r²SCAN saddle and its descents, in our DFT code, 4 runs (169 atoms): 556 to 695 s each on 4 vCPUs (Intel Xeon).", "r²SCAN saddle search and single point, in our DFT code, 6 runs (169 atoms): 176 to 922 s each on 8 vCPUs (AMD EPYC, AMD EPYC 9755, Intel Xeon).", "single points in HSE06, DD-PBE0, HISS, with the search for lower states, in our DFT code, 10 runs (169 atoms): 36 to 55 s each on one H100.", "HSE06 saddle search and single point, in our DFT code, 5 runs (169 atoms): 24 to 32 s each on one H100.", "r²SCAN relaxation and single point, in our DFT code, 5 runs (169 atoms): 146 to 365 s each on 8 vCPUs (AMD EPYC, AMD EPYC 9755, Intel Xeon).", "HSE06 relaxation and single point, in our DFT code, 5 runs (169 atoms): 23 to 26 s each on one H100.", "the whole cell's rough r²SCAN force constants, by finite differences, in our DFT code, 10 runs (169 atoms): 163 to 255 s each on one H100.", "single points in r²SCAN, HSE06, DD-PBE0, HISS, with the search for lower states, in our DFT code, 5 runs (169 atoms): 40 to 44 s each on one H100."]}